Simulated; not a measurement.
{"step": "W(C6H6)2* + O* → W(cyclo[CCHCHCHCHCH])(C6H6)* + OH*", "abbreviations": {"C6H6": "benzene, C6H6"}, "face": "W(110)", "about": "Part of a network of reactions for the thermal atomic layer deposition of W on itself. The slab was cut from the crystal at rev-vdW-DF2's lattice (a = 3.172 Å), and is 6.7 Å thick, with its lowest 50% of atoms held. In rev-vdW-DF2's tests of this slab with Cl, CO and an adatom, a finer k-mesh than the energies' moved an energy of adsorption by up to 0.04 eV (2.1%), a wider cell (where the site was the same) by 0.010 eV (0.5%), and more held layers by 0.02 eV (0.8%), where the percentages are of those energies' mean size.", "method": "Plane-wave PAW DFT in our DFT code. rev-vdW-DF2 made the structures and vibrations, from starts that learned potentials proposed, and r²SCAN+rVV10, optB88-vdW and RPBE are single points on those structures. optB88-vdW is close kin to rev-vdW-DF2, so their agreement shows little, and RPBE has no dispersion, so it binds large fragments too weakly. A star marks what is adsorbed. Each fragment is alone in its cell on a clean face, where a film that grows is crowded and rough. Energies are electronic, with no zero-point energy unless they say so. The slab is W100, with its lowest 50 atoms held, in a cell of 1.78 nm² by 25 Å, with a dipole correction. Its k-mesh is 2×2 shifted for structures and 3×3 shifted for energies, which are extrapolated from a Gaussian smearing of 0.2 eV. Each energy had a search for lower electronic states. rev-vdW-DF2's also tested for a magnet, and the other methods have spin only where it found one. Wavenumbers are with the slab held still, so by the reduced mass the stretch of a bond to one of its atoms is too low, by up to about half where that atom is much the lighter. Reactants and products are each at their lowest found, and apart, from runs that aren't among those timed here. For a metal complex that any cycle doses, a whole silane, H2, O2, O3 and N2O, that is only among the forms in which it lands from the gas. Atoms count as bonded within 1.22 times the sum of their covalent radii plus 0.1 Å, and hollows of different stacking aren't told apart.", "search": "The learned potential PET-MAD began 18 scans and 40 guesses with the bonds half made, and refined the lowest, which it also tried at 24 other places. Another learned potential climbed from 32 copies of the lowest tops. DFT tried 3 of the lowest paths, and a lower one may exist. Moves between sites and conformers are taken to be faster than the step. One calculator jumped between all these structures, which is the likely cause of any warning on its trajectory's energy.", "known_errors": ["Against 15 barriers of small molecules on Ru, Rh, Ir and NiAl, derived from measurements (three are those of functionals that match molecular beams, one of them RPBE), the mean absolute error was 0.41 eV (46% of the mean size) in rev-vdW-DF2, 0.50 (55%) in r²SCAN+rVV10, 0.35 (39%) in optB88-vdW and 0.16 (18%) in RPBE. On average rev-vdW-DF2 put the 7 from the gas 0.56 eV (77%) too low, the 5 splittings on the surface 0.29 eV (31%) too low and the 3 recombinations 0.28 eV (22%) too high. In rev-vdW-DF2, 29 differences between them of over 0.2 eV (0.87 on average) were 58% off, and 86% had the right sign. So rev-vdW-DF2 missed our pass mark (0.2 eV and 25%, with differences under 50% off and 85% right in sign). RPBE met it. Trends between faces are barely tested. No measured case had a halogen, a precursor or a large ligand, or was on Mo or a silicide.", "In all 26 whole reactions that were checked against tabulated enthalpies (of metal halides, carbonyls and RuO₄), all four methods put the way from the gaseous precursor to the film too far uphill, by a mean 1.6 to 1.9 eV a molecule (47% to 57% of the mean size). Their spread doesn't show this error, and how it's shared among the steps is unknown.", "A random 162 steps were searched again on PET-MAD alone, about three times as hard and from another seed. In rev-vdW-DF2 its top was over 0.1 eV lower (about 14% of a typical barrier) in 24, and that much higher in 11. Only 10 of the lower ones were converged saddles that lead to the products, and those were at most 0.5 eV lower.", "As a test of the program alone, VASP made r²SCAN+rVV10 single points on the same structures for 1099 steps of smaller fragments without spin. Its barriers differed from our DFT code's by a mean 0.004 eV (0.6% of their mean size), and by at most 0.03."], "outcome": "The top is a saddle that was converged on DFT's forces, with a negative curvature along its mode. DFT relaxations from its two sides gave the structures before and after it. Those could stop at 0.05 eV/Å, so either may be a shelf and no true minimum.", "top_above_the_reactants_eV": {"rev-vdW-DF2": 1.33, "r²SCAN+rVV10": 1.44, "optB88-vdW": 1.35, "RPBE": 1.38, "range": "0.11 eV, 8% of their mean size (0.11 eV without RPBE)"}, "reaction_energy_eV": {"rev-vdW-DF2": -3.38, "r²SCAN+rVV10": -3.76, "optB88-vdW": -3.27, "RPBE": -2.47, "range": "1.29 eV, 40% of their mean size (0.49 eV without RPBE)", "signs": "agree"}, "rates": {"about": "By transition-state theory, at kT/h over the highest in free energy of the top and the two sides, with no tunnelling, diffusion or count of equivalent paths. Where two fragments meet, a constant is per site, and is to be multiplied by both coverages. The adsorbate's atoms vibrate harmonically on a rigid slab, with imaginary modes and those under 50 cm⁻¹ raised to that, which understates the entropy of what is loosely bound.", "°C": [200, 300, 400], "forward": {"rev-vdW-DF2_zero_point_change_to_the_top_eV": -0.12, "rev-vdW-DF2_prefactor_over_the_top_at_300_°C_per_s": "2.3e+12", "log10_rate_constant_per_s": {"rev-vdW-DF2": [-0.5, 1.7, 3.3], "r²SCAN+rVV10": [-1.7, 0.7, 2.5], "optB88-vdW": [-0.8, 1.5, 3.1], "RPBE": [-1.1, 1.3, 2.9], "range": [1.2, 1.0, 0.8], "range_without_RPBE": [1.2, 1.0, 0.8]}}, "backward": {"rev-vdW-DF2_zero_point_change_to_the_top_eV": -0.1, "rev-vdW-DF2_prefactor_over_the_top_at_300_°C_per_s": "1.1e+14", "log10_rate_constant_per_s": {"rev-vdW-DF2": [-35.2, -26.5, -20.5], "r²SCAN+rVV10": [-40.4, -30.8, -24.2], "optB88-vdW": [-34.2, -25.8, -19.9], "RPBE": [-26.0, -19.0, -14.1], "range": [14.4, 11.8, 10.1], "range_without_RPBE": [6.2, 5.0, 4.3]}}}, "in_rev-vdW-DF2": {"apart": {"W(C6H6)2*": "C to 1 W (×5); C to 3 W", "O*": "O to 3 W", "W(cyclo[CCHCHCHCHCH])(C6H6)*": "W to 4 W; C to 1 W (×5); C to 2 W (×4); C to 3 W", "OH*": "O to 3 W"}, "along_the_path": {"before": {"eV_against_the_top_on_the_structures_mesh": -1.35, "parting_C24–H25_Å": 1.09, "forming_H25–O26_Å": 2.98, "bonded": "C to 2 W; C to 1 W (×4); C to 3 W; O to 3 W"}, "top": {"eV_against_the_top_on_the_structures_mesh": 0.0, "parting_C24–H25_Å": 1.45, "forming_H25–O26_Å": 1.18, "bonded": "C to 2 W; C to 1 W (×3); C to 3 W; O to 2 W"}, "after": {"eV_against_the_top_on_the_structures_mesh": -0.17, "parting_C24–H25_Å": 2.0, "forming_H25–O26_Å": 0.99, "bonded": "C to 2 W; C to 1 W (×3); C to 3 W; H to 1 W; O to 2 W"}}, "at_the_top": {"bonds_to_the_slab_Å": {"C14–W(s)": [2.41, 2.56], "C16–W(s)": [2.37], "C20–W(s)": [2.33], "C22–W(s)": [2.41, 2.42, 2.58], "C24–W(s)": [2.13], "O26–W(s)": [2.07, 2.07]}, "own_bonds_Å": {"W1–C2": 2.23, "W1–C4": 2.24, "C2–C4": 1.45, "W1–C6": 2.33, "C4–C6": 1.42, "W1–C8": 2.22, "C6–C8": 1.42, "W1–C10": 2.25, "C8–C10": 1.45, "W1–C12": 2.31, "C2–C12": 1.42, "C10–C12": 1.42, "W1–C14": 2.38, "W1–C16": 2.35, "C14–C16": 1.49, "W1–C18": 2.21, "C16–C18": 1.45, "W1–C20": 2.33, "C18–C20": 1.46, "W1–C22": 2.44, "C20–C22": 1.51, "W1–C24": 2.12, "C14–C24": 1.51, "C22–C24": 1.53, "H25–O26": 1.18}, "bader_charge_e": -1.62, "bader_charges_e": {"W1": 1.39, "C2": -0.17, "C4": -0.16, "C6": -0.1, "C8": -0.17, "C10": -0.15, "C12": -0.09, "C14": -0.32, "C16": -0.28, "C18": -0.19, "C20": -0.33, "C22": -0.38, "C24": -0.61, "O26": -1.14}, "work_function_eV": {"clean": 5.04, "with_it": 4.01}, "d_band_centre_of_the_bonded_atoms_when_clean_eV": 0.01, "largest_move_of_a_slab_atom_Å": 0.11, "wavenumbers_cm-1": "1314i 33 36 56 77 86 102 146 158 241 266 268 291 304 315 325 344 362 379 387 442 456 515 517 561 584 588 599 669 707 738 780 790 802 806 816 822 838 881 884 893 917 948 955 958 983 1001 1004 1022 1075 1083 1095 1114 1120 1129 1166 1210 1261 1287 1298 1325 1334 1348 1399 1410 1420 1456 2589 2839 3063 3072 3077 3080 3089 3101 3103 3111 3112", "structure_Å": "W1 0.00 0.00 3.98; C2 -1.20 1.15 5.47; H3 -2.10 1.74 5.30; C4 -1.31 -0.26 5.77; H5 -2.30 -0.73 5.84; C6 -0.14 -1.01 6.07; H7 -0.23 -2.08 6.27; C8 1.14 -0.44 5.83; H9 2.04 -1.05 5.94; C10 1.26 0.98 5.56; H11 2.24 1.44 5.46; C12 0.08 1.76 5.48; H13 0.16 2.81 5.19; C14 1.37 0.13 2.03; H15 2.35 0.57 2.28; C16 1.22 -1.30 2.43; H17 2.08 -1.83 2.83; C18 -0.11 -1.82 2.72; H19 -0.22 -2.86 3.03; C20 -1.29 -1.05 2.35; H21 -2.26 -1.36 2.75; C22 -1.13 0.36 1.84; H23 -2.01 1.01 2.11; C24 0.19 1.07 2.16; H25 0.53 2.47 1.99; O26 0.78 3.55 1.58; W(s) 0.34 1.02 0.04; W(s) 1.34 -1.52 0.08; W(s) -1.50 -1.49 0.08; W(s) -2.46 1.15 -0.01; W(s) 2.20 3.70 0.09; W(s) -0.59 3.78 0.04"}}, "notes": ["W(C6H6)2* is taken as it lands from the gas, with no full bond from its W to the slab. A form with one may be much lower, and may be the one in which it lands on another face.", "Whatever has over nine atoms other than H is in a wider cell than the rest. Each energy is taken against its own cell's clean slab."], "doubts": ["Some of these results are doubtful; see the notes after them."], "notes_on_the_results": {"doubts": ["W(cyclo[CCHCHCHCHCH])(C6H6)* has a ring that lies on the slab, and holds its W by only one carbon, so it's well on the way to splitting."]}, "run_times": ["a search for a fragment's poses with the learned potential PET-MAD (125 atoms): 1,020 s on 16 vCPUs (AMD EPYC).", "a search for a step's saddles with the learned potential PET-MAD (126 atoms): 2,698 s on 16 vCPUs (Intel Xeon).", "rev-vdW-DF2 search for a saddle and its ends in our DFT code, with the learned potential PET-MAD choosing the steps, 2 runs (126 atoms): 2,544 to 5,440 s each on 16 vCPUs (Intel Xeon).", "rev-vdW-DF2 relaxation of a slab in our DFT code (100 atoms): 89 s on 16 vCPUs (AMD EPYC).", "rev-vdW-DF2 single point on a slab in our DFT code, with a search for lower electronic states, 3 runs (100 to 126 atoms): 66 to 1,211 s each on 16 vCPUs (AMD EPYC, Intel Xeon).", "r²SCAN+rVV10 single point on a slab in our DFT code, with a search for lower electronic states, 2 runs (100 to 126 atoms): 385 to 512 s each on 16 vCPUs (AMD EPYC).", "optB88-vdW single point on a slab in our DFT code, with a search for lower electronic states, 2 runs (100 to 126 atoms): 130 to 139 s each on 16 vCPUs (AMD EPYC).", "RPBE single point on a slab in our DFT code, with a search for lower electronic states, 2 runs (100 to 126 atoms): 159 to 199 s each on 16 vCPUs (Intel Xeon).", "searches for saddles and their ends with a learned potential, and not DFT (126 atoms): 17 s on one shared H100.", "rev-vdW-DF2 force constants of an adsorbate by finite differences in our DFT code, 5 runs (126 atoms): 1,337 to 5,726 s each on 16 vCPUs (AMD EPYC, Intel Xeon)."]}